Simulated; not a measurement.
{"material": "amorphous La₂Si₂O₇", "defect": "Zr in place of La", "method": "These results are calculated by density functional theory, in the hybrid HSE06 unless a key names another functional. The film is modelled by 6 periodic cells, with no surface, which were chosen from 8 for a low energy, a wide gap and few dangling bonds. First the learned potential PET-MAD-S 1.6 quenched them from the melt at about 70 K/ps, with springs to keep hot anions from pairing. r²SCAN then aged each by keeping whichever of over 100 local disturbances lowered it, and r²SCAN+rVV10 relaxed it to zero stress. Plain r²SCAN then relaxed its atoms once more. Each site is a random La atom of a cell. The film only relaxes about the defect, and isn't melted or annealed with it, so an impurity that was there during growth may be bonded otherwise. Our plane-wave PAW DFT code relaxed each charge at fixed volume and spin, first in r²SCAN (500 eV) from distorted starts and from the neighbouring charges' structures, and then in HSE06 (450 eV) from the best of those, at Γ. Spin–orbit coupling and zero-point motion are left out. Charged cells have Kumagai and Oba's correction, and vertical levels that of Gake et al., both in our own code, with the film's dielectric constants from perturbation theory in r²SCAN, at Γ in one to three of its cells.", "known_error": "In our tests, mostly on vacancies, H and main-group guests in oxides and nitrides, a site's thermodynamic level in HSE06 moved by 0.05 eV in VASP at the same structures (root mean square), by 0.2 in a cell four times as large, and by 0.2 with 60% more starts, which moved a mean of six sites by 0.1. Most hardly moved, and a few by 1 eV or more. Those starts moved HSE06's vertical levels by 0.4 eV, and formation energies in both HSE06 and r²SCAN by 0.2, apart from two sites in Si₃N₄. Where we compared them, HSE06's gaps of such cells lay from about 1.5 eV under measured ones (SiO₂ and AlN) to about 1 over (Nb₂O₅), so whether a level near an edge is in a real film's gap isn't settled.", "check_against_measurements": "In HSE06, eleven vertical levels in amorphous oxides were 0.9 eV from measured absorption, photoemission and detrapping energies (root mean square), which misses our bar of 0.6, though an absorption also has the attraction that these leave out. The error in a change was 1.2 eV, against 2.1 for predicting none. HSE06's thermodynamic levels in two silicate glasses failed against redox potentials in melts: under 80% of pairs were in order, and changes were worse than predicting none. A melt compensates each charge and these cells don't, and the errors follow the defect's charge, by about 1 eV for each unit.", "definitions": "A level is the Fermi level at which two relaxed charges are equal in energy, whatever barrier lies between them. A vertical level keeps the atoms of its first charge, and has no attraction between electron and hole. Each method's edges are its own highest filled and lowest empty levels of the same cell with nothing added. They can be tail states, and they and the film's own traps can lie on the miscoordinated atoms that a fast quench leaves. U is the level at which a charge gains an electron less that at which it loses one. It is given only at sites where every carrier is on or beside the defect, and the spin on the Zr changes in both steps with no bond between anions made or broken, so its mean needn't be the difference of the mean levels. A carrier counts as spread if under about half of it lies in a sphere of 15 atoms' volume. So small a cell can't hold a shallow, hydrogen-like state. A state with no unpaired electron is spin-restricted. Each method has its own state of each charge, which is the lowest that it found, except that one with a spread carrier has to be 0.7 eV lower to count, and one with a carrier trapped elsewhere 0.5 eV. Charges that weren't tried can be lower, as the film itself can trap further carriers. A bond is any contact within 0.45 Å of the covalent radii's sum that no third atom bridges at over 80°. Formation energies have the Fermi level at the method's own valence edge, and exchange atoms with ω-Zr and double hcp La. They leave out what the glass itself gained, where undoing the defect shows a gain. If the Zr held all the change, its formal valence would be the charge plus 3. An atom's spin or share is that in its Voronoi cell.", "charges_tried": ["+1", "0", "−1"], "site": "6 of 6", "place_angstrom": [1.19, 6.81, 2.99], "bonds_of_the_La_that_was_there_in_r2scan": "O at 2.35, O at 2.38, O at 2.44, O at 2.48, O at 2.52, O at 2.58, O at 2.68, O at 2.88 Å", "the_host_cells_atoms_by_number_of_bonds_in_r2scan": {"La": {"6": 3, "7": 9, "8": 8}, "O": {"2": 5, "3": 45, "4": 20}, "Si": {"4": 20}}, "structure_before_relaxing_made_from_the_r2scan_host": {"lattice_angstrom": [[11.977, -0.311, 0.285], [-0.309, 11.547, -0.32], [0.277, -0.315, 11.584]], "positions_angstrom": {"La1": [6.48, 7.74, 9.42], "La2": [6.66, 2.02, 5.07], "La3": [6.73, 9.96, 1.28], "La4": [5.47, 8.17, 4.59], "La5": [9.79, 0.38, -0.18], "La6": [0.75, 9.2, 0.28], "La7": [9.28, 1.43, 8.03], "La8": [9.36, 7.27, 3.29], "La9": [0.95, -0.21, 9.03], "La10": [10.35, 4.17, 1.32], "La11": [0.18, 10.12, 3.99], "La12": [3.38, 5.8, 7.99], "La13": [4.55, 1.27, 8.06], "La14": [9.71, 8.81, 7.21], "La15": [10.14, 1.26, 3.69], "La16": [2.3, 3.26, 2.92], "La17": [10.43, 4.46, 5.61], "La18": [10.85, 5.68, 9.47], "La19": [4.13, 1.22, 0.53], "O20": [10.9, 0.72, 9.35], "O21": [4.3, 6.11, 5.93], "O22": [7.11, 6.42, 4.7], "O23": [6.88, 0.84, 7.22], "O24": [5.88, 3.31, 6.88], "O25": [1.76, 9.28, 9.64], "O26": [8.2, 0.31, 10.0], "O27": [4.76, 9.42, 2.6], "O28": [12.27, -0.19, 2.82], "O29": [6.24, 9.87, 10.7], "O30": [9.47, 3.77, 10.65], "O31": [1.03, 2.46, 6.84], "O32": [11.06, 7.54, 11.03], "O33": [10.6, 5.21, 3.43], "O34": [10.61, 9.65, 9.42], "O35": [6.36, 10.16, 8.28], "O36": [7.37, 7.7, 7.06], "O37": [9.0, 10.79, 2.36], "O38": [4.6, 4.47, 3.8], "O39": [3.07, 10.6, 7.9], "O40": [2.05, 1.42, 4.75], "O41": [12.03, 2.73, 4.66], "O42": [4.12, 8.09, 8.87], "O43": [1.0, 4.77, 1.53], "O44": [1.9, 1.77, 1.2], "O45": [6.54, 0.85, 1.4], "O46": [1.96, 8.95, 2.43], "O47": [4.11, 1.54, 3.18], "O48": [1.06, 5.03, 7.97], "O49": [8.48, 10.72, 6.93], "O50": [2.17, 5.01, 4.57], "O51": [11.52, 7.1, 7.72], "O52": [6.55, 3.22, 2.64], "O53": [7.26, 5.24, 10.86], "O54": [7.47, 9.0, 3.43], "O55": [11.27, 1.8, 1.48], "O56": [9.02, 2.71, 5.3], "O57": [3.42, 3.42, 8.47], "O58": [4.2, 3.59, 1.38], "O59": [4.5, 0.99, 5.71], "O60": [8.79, 9.69, -0.13], "O61": [8.8, 2.25, 1.72], "O62": [9.44, 6.7, 5.76], "O63": [9.03, 7.57, 9.39], "O64": [5.59, 0.6, 10.04], "O65": [7.43, 3.43, 8.99], "O66": [1.95, 6.67, 11.94], "O67": [12.51, -0.58, 11.76], "O68": [2.17, 8.09, 7.31], "O69": [0.2, 9.83, 6.65], "O70": [2.98, 1.52, 10.12], "O71": [0.68, 7.87, 5.06], "O72": [5.75, 5.52, 8.5], "O73": [10.85, 3.44, 7.93], "O74": [9.69, 9.52, 4.64], "O75": [3.6, 6.93, 3.56], "O76": [2.86, 10.77, 3.8], "O77": [0.92, 2.81, 9.33], "O78": [5.92, 5.64, 1.75], "O79": [5.99, 10.03, 5.71], "O80": [2.6, 4.29, 10.76], "O81": [3.07, 10.71, 0.98], "O82": [12.04, 4.78, 11.23], "O83": [7.89, 5.05, 6.98], "O84": [8.52, 6.01, 1.39], "O85": [11.41, 8.09, 2.69], "O86": [8.15, 0.09, 4.7], "O87": [11.52, 0.4, 5.7], "O88": [6.63, 7.78, 0.38], "O89": [7.19, 2.75, 11.6], "Si90": [0.62, 1.9, 5.38], "Si91": [2.9, 9.1, 8.48], "Si92": [7.22, 2.29, 1.43], "Si93": [6.64, 4.35, 7.83], "Si94": [7.87, 3.77, 10.53], "Si95": [0.68, 8.25, 6.63], "Si96": [6.78, -0.47, 9.98], "Si97": [7.84, 6.48, 6.12], "Si98": [3.25, 9.93, 2.38], "Si99": [8.46, 10.24, 3.81], "Si100": [5.3, 4.27, 2.32], "Si101": [7.05, 6.28, 0.76], "Si102": [0.5, 1.01, 1.19], "Si103": [1.53, 5.15, 11.66], "Si104": [9.93, 8.52, 10.4], "Si105": [0.46, 3.54, 7.94], "Si106": [3.66, 5.65, 4.53], "Si107": [6.85, 10.77, 6.81], "Si108": [3.55, 0.76, 4.46], "Si109": [2.51, 3.01, 9.75], "Zr110": [1.19, 6.81, 2.99]}}, "gap_in_hse06_ev": 5.77, "gap_in_r2scan_ev": 4.46, "levels": [{"charges": "+1/0", "above_valence_edge_in_hse06_ev": 4.7, "below_conduction_edge_in_hse06_ev": 1.07, "above_valence_edge_in_r2scan_ev": 3.66}, {"charges": "0/−1", "above_valence_edge_in_hse06_ev": 5.09, "below_conduction_edge_in_hse06_ev": 0.67, "above_valence_edge_in_r2scan_ev": 4.25}], "vertical_levels": [{"from_charge": "0", "to_charge": "+1", "above_valence_edge_in_hse06_ev": 3.13, "below_conduction_edge_in_hse06_ev": 2.64}, {"from_charge": "0", "to_charge": "−1", "above_valence_edge_in_hse06_ev": 5.97, "below_conduction_edge_in_hse06_ev": -0.21, "notes_on_hse06": ["Here it lies within the conduction band."]}, {"from_charge": "−1", "to_charge": "0", "above_valence_edge_in_hse06_ev": 4.15, "below_conduction_edge_in_hse06_ev": 1.61}], "u_by_charge_in_hse06_ev": {"0": 0.4}, "states_in_hse06": [{"charge": "+1", "unpaired_electrons": 0, "lowest_of_the_charges_tried_at_fermi_levels": "below 4.70 eV", "formation_energy_in_r2scan_ev": -2.04, "correction_included_in_hse06_ev": 0.08, "bonds_of_the_added_Zr": "O at 2.03, O at 2.06, O at 2.07, O at 2.12, O at 2.17, O at 2.20 Å", "other_minima": [{"uncorrected_energy_over_this_in_hse06_ev": 0.16, "unpaired_electrons": 0}], "unpaired_electrons_tried_in_either_method": [0], "starts": {"HSE06": 2, "r²SCAN": 14}, "largest_force_ev_per_angstrom": 0.035, "relaxed_positions_of_atoms_that_moved_over_0.15_angstrom": {"La6": [0.98, 9.09, 0.06], "La10": [10.08, 4.16, 1.3], "La12": [3.37, 5.87, 8.22], "La16": [2.24, 3.41, 2.71], "La18": [11.02, 5.69, 9.55], "O21": [4.05, 5.94, 6.02], "O25": [1.89, 9.45, 9.58], "O30": [9.43, 4.0, 10.6], "O31": [1.09, 2.6, 6.73], "O33": [10.22, 4.97, 3.43], "O38": [4.39, 4.54, 3.72], "O39": [3.13, 10.67, 7.76], "O40": [2.1, 1.62, 4.62], "O42": [4.22, 8.21, 8.83], "O43": [1.43, 5.61, 1.65], "O46": [2.08, 8.78, 2.35], "O47": [4.09, 1.55, 3.03], "O50": [1.94, 5.24, 4.34], "O56": [9.02, 2.55, 5.47], "O57": [3.45, 3.47, 8.71], "O61": [8.72, 2.2, 1.85], "O66": [2.08, 6.64, 10.89], "O70": [2.9, 1.38, 10.09], "O71": [0.92, 7.87, 5.04], "O75": [3.49, 7.07, 3.72], "O76": [2.73, 10.83, 3.67], "O80": [2.4, 3.95, 11.09], "O82": [11.99, 4.74, 11.51], "O85": [11.66, 7.68, 2.94], "O87": [11.67, 0.41, 5.67], "O89": [7.3, 2.83, 11.66], "Si91": [3.0, 9.2, 8.4], "Si103": [1.58, 5.28, 11.58], "Si106": [3.5, 5.69, 4.57], "Zr110": [1.38, 7.04, 3.21]}}, {"charge": "0", "unpaired_electrons": 1, "carriers": "on or beside the defect", "lowest_of_the_charges_tried_at_fermi_levels": "above 4.70 eV and below 5.09 eV", "formation_energy_in_r2scan_ev": 1.62, "bonds_of_the_added_Zr": "O at 2.08, O at 2.10, O at 2.21, O at 2.23, O at 2.35, O at 2.39, O at 2.40 Å", "atoms_with_most_spin": [{"atom": "Zr110", "spin": 0.46}, {"atom": "La17", "spin": 0.18, "from_the_added_atom_angstrom": 3.3, "bonds": "O at 2.45, O at 2.47, O at 2.48, O at 2.49, O at 2.73, O at 2.77, O at 2.79, O at 2.99 Å"}], "other_minima": [{"uncorrected_energy_over_this_in_hse06_ev": 0.21, "unpaired_electrons": 1}], "unpaired_electrons_tried_in_either_method": [1], "starts": {"HSE06": 2, "r²SCAN": 21}, "largest_force_ev_per_angstrom": 0.023, "relaxed_positions_of_atoms_that_moved_over_0.15_angstrom": {"La3": [6.35, 9.92, 1.32], "La4": [5.85, 8.11, 4.7], "La5": [9.85, 0.45, -0.3], "La7": [9.2, 1.61, 7.93], "La8": [9.37, 7.09, 3.37], "La9": [0.86, -0.22, 8.86], "La11": [-0.01, 10.15, 3.74], "La12": [3.35, 5.74, 7.62], "La15": [10.02, 1.41, 3.87], "La16": [2.3, 3.45, 2.92], "La17": [11.72, 5.08, 5.67], "O21": [4.28, 6.59, 5.55], "O22": [7.38, 6.28, 4.69], "O27": [4.68, 9.1, 2.91], "O28": [12.76, -0.62, 2.34], "O29": [6.36, 9.76, 10.66], "O31": [0.92, 2.31, 6.91], "O33": [10.95, 5.38, 3.33], "O35": [6.51, 10.07, 8.27], "O36": [7.52, 7.55, 6.99], "O37": [9.9, 10.72, 2.88], "O48": [1.03, 4.97, 7.83], "O49": [8.58, 10.83, 6.9], "O50": [2.45, 4.78, 5.37], "O51": [11.62, 7.03, 7.58], "O54": [7.71, 8.98, 3.07], "O55": [11.32, 1.66, 1.63], "O56": [8.78, 2.28, 5.59], "O60": [8.9, 9.81, -0.05], "O62": [9.65, 6.42, 5.86], "O64": [5.56, 0.43, 10.07], "O65": [7.29, 3.4, 9.06], "O66": [1.77, 6.71, 12.07], "O67": [12.61, -0.37, 11.5], "O68": [2.17, 8.14, 7.15], "O69": [0.13, 9.75, 6.4], "O70": [3.2, 1.72, 10.23], "O71": [0.71, 7.62, 4.91], "O74": [9.51, 9.21, 4.83], "O75": [2.85, 6.16, 3.18], "O79": [6.24, 9.99, 5.69], "O80": [2.61, 4.45, 10.72], "O81": [3.58, 10.59, 1.13], "O83": [7.87, 4.92, 7.07], "O86": [8.07, -0.05, 4.26], "O87": [11.59, 0.41, 5.48], "Si95": [0.71, 8.23, 6.45], "Si97": [8.06, 6.25, 6.15], "Si98": [3.28, 9.79, 2.51], "Si99": [8.65, 10.14, 3.76], "Si102": [0.62, 0.98, 1.09], "Zr110": [0.95, 6.89, 2.65]}}, {"charge": "−1", "unpaired_electrons": 0, "carriers": "on or beside the defect", "lowest_of_the_charges_tried_at_fermi_levels": "above 5.09 eV", "formation_energy_in_r2scan_ev": 5.87, "correction_included_in_hse06_ev": 0.12, "bonds_of_the_added_Zr": "O at 2.10, O at 2.14, O at 2.25, O at 2.27, O at 2.39, O at 2.41, O at 2.51 Å", "other_minima": [{"uncorrected_energy_over_this_in_hse06_ev": 0.04, "unpaired_electrons": 2, "carriers": "some trapped elsewhere in the film"}], "unpaired_electrons_tried_in_either_method": [0, 2], "starts": {"HSE06": 3, "r²SCAN": 37}, "largest_force_ev_per_angstrom": 0.03, "relaxed_positions_of_atoms_that_moved_over_0.15_angstrom": {"La2": [6.54, 1.85, 5.08], "La3": [6.29, 9.94, 1.35], "La4": [5.86, 8.12, 4.73], "La7": [9.18, 1.61, 7.95], "La8": [9.35, 7.08, 3.35], "La9": [0.85, -0.23, 8.87], "La11": [0.0, 10.12, 3.73], "La12": [3.32, 5.73, 7.61], "La15": [10.01, 1.43, 3.87], "La16": [2.17, 3.6, 2.96], "La17": [11.77, 5.11, 5.59], "La18": [10.78, 5.65, 9.33], "La19": [4.17, 1.32, 0.7], "O21": [4.28, 6.63, 5.56], "O22": [7.37, 6.28, 4.7], "O27": [4.67, 9.1, 2.98], "O28": [12.76, -0.65, 2.34], "O29": [6.38, 9.75, 10.69], "O31": [0.91, 2.27, 6.91], "O33": [10.8, 5.31, 3.28], "O36": [7.48, 7.57, 6.98], "O37": [9.88, 10.73, 2.86], "O38": [4.72, 4.53, 3.95], "O40": [2.12, 1.6, 4.68], "O43": [0.9, 4.81, 1.41], "O44": [1.96, 1.86, 1.35], "O47": [4.37, 1.48, 3.33], "O48": [1.01, 4.93, 7.82], "O50": [2.49, 4.81, 5.38], "O51": [11.64, 7.05, 7.57], "O54": [7.69, 8.98, 3.07], "O55": [11.32, 1.64, 1.65], "O56": [8.77, 2.24, 5.6], "O58": [4.21, 3.64, 1.53], "O59": [4.39, 0.87, 5.84], "O60": [8.92, 9.79, -0.05], "O62": [9.64, 6.48, 5.88], "O64": [5.56, 0.43, 10.13], "O65": [7.23, 3.41, 9.06], "O66": [1.78, 6.72, 12.02], "O67": [12.63, -0.35, 11.51], "O68": [2.19, 8.17, 7.15], "O69": [0.14, 9.78, 6.41], "O70": [3.24, 1.77, 10.29], "O71": [0.74, 7.68, 4.89], "O72": [5.63, 5.53, 8.36], "O73": [10.83, 3.4, 8.11], "O74": [9.49, 9.23, 4.82], "O75": [2.92, 6.16, 3.16], "O79": [6.21, 10.04, 5.71], "O80": [2.61, 4.49, 10.68], "O81": [3.64, 10.61, 1.18], "O82": [12.0, 4.8, 11.09], "O83": [7.88, 4.95, 7.1], "O86": [8.05, -0.05, 4.24], "O87": [11.64, 0.38, 5.45], "Si95": [0.72, 8.26, 6.43], "Si97": [8.06, 6.28, 6.16], "Si98": [3.27, 9.81, 2.55], "Si99": [8.64, 10.15, 3.74], "Si109": [2.61, 3.13, 9.75], "Zr110": [0.97, 6.86, 2.63]}}]}